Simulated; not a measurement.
{"formula": "Pr6Fe13Ag", "space_group": "I4/mcm", "property": "magnetic ground state among collinear orders", "method": {"name": "r²SCAN", "program": "our DFT code", "known_error": "On metals of V to Ni other than oxides and halides in our tests, it told rightly whether a magnet has a net moment or is an antiferromagnet in 82 of 96, made strong magnets' net moments 14% too large on average, and gave moments to 13 of 22 that have no magnetic order. Its competing phases and elements may have used any of our builds. Put on one zero, their energies agreed within 0.13 meV per atom in nine of ten, but about one magnetic run in fifty ended in another state."}, "notes": ["The moments are spins alone, and a site's is that within a sphere whose radius is about 0.4 of its atom's shortest bond.", "A label such as Pr1 counts that element's sites, in the structure's order.", "Pr is calculated as trivalent, with its 4f electrons held in the core, so their moment and levels are left out. Its PAW file is pslibrary's, regenerated with an added f projector that was set by agreement with VASP.", "r²SCAN puts the magnetic metals Cr, Fe and Co too low in energy beside many of their compounds, so one that has been made can seem unstable, most of all where that element is among its competing phases.", "Plain r²SCAN's moments in the antiferromagnetic metals that we tested were about right where the measured ones are large, but 1 to 2 μB too high where those are about 2 μB or less. Plain r²SCAN also gives moments, small or large, to many metals that have no magnetic order."], "caution": "Some of these results are doubtful; see the notes after them.", "values": {"magnetic_order_without_4f_moments": "antiferromagnetic", "kind_of_order_is_decided_in_this_method": true, "net_moment_without_4f_moments_μB_per_formula_unit": 0.0, "site_moments_without_4f_moments_μB": {"Pr1": [0.33, -0.33], "Pr2": [0.25, -0.25], "Fe1": [2.53, -2.53], "Fe2": [2.79, -2.79], "Fe3": [2.91, -2.91], "Fe4": [2.74, -2.74]}, "list_of_orders": [{"order": "the ground state's order (spins opposed in none of the Fe1–Fe2 pairs at 2.45 Å, none of the Fe1–Fe4 pairs at 2.45 Å, none of the Fe2–Fe4 pairs at 2.49 Å, none of the Fe3–Fe4 pairs at 2.52 Å and all of the Fe3–Fe3 pairs at 7.62 Å)", "energy_meV_per_magnetic_atom": -3.5}, {"order": "parallel spins", "energy_meV_per_magnetic_atom": 0}, {"order": "spins opposed in none of the Fe1–Fe2 pairs at 2.45 Å, none of the Fe1–Fe4 pairs at 2.45 Å, all of the Fe2–Fe4 pairs at 2.49 Å, all of the Fe3–Fe4 pairs at 2.52 Å and none of the Fe3–Fe3 pairs at 7.62 Å", "energy_meV_per_magnetic_atom": 172}, {"order": "spins opposed in all of the Fe1–Fe2 pairs at 2.45 Å, none of the Fe1–Fe4 pairs at 2.45 Å, none of the Fe2–Fe4 pairs at 2.49 Å, all of the Fe3–Fe4 pairs at 2.52 Å and none of the Fe3–Fe3 pairs at 7.62 Å", "energy_meV_per_magnetic_atom": 247}]}, "structure": {"cell": {"a": 8.157, "c": 23.134}, "sites": [["Pr", "8f", 0, 0, 0.1105], ["Pr", "16l", 0.1601, 0.6601, 0.1886], ["Fe", "4d", 0, 0.5, 0], ["Fe", "16k", 0.0679, 0.207, 0], ["Fe", "16l", 0.1153, 0.6153, 0.4072], ["Fe", "16l", 0.1772, 0.6772, 0.0586], ["Ag", "4a", 0, 0, 0.25]], "relaxed_in": "r²SCAN", "starting_structure": "a calculated one from the Materials Project"}, "ground_state": {"method": "r²SCAN", "program": "our DFT code", "energy_above_hull_meV_per_atom": 37}, "notes_on_the_results": {"notes": ["By their coarse meshes of k-points, the list's energies can be several meV off.", "Spins are parallel out to 7.45 Å, and opposed in all of the Fe3–Fe3 pairs at 7.51 Å and in none of the Fe3–Fe4 pairs at 7.55 Å.", "This is the lowest state found from 30 collinear starts. The list's distances and energies, per Fe, are from rougher runs with fewer k-points, on the structure relaxed from parallel spins. With the two compared states relaxed and with the full k-points, this state lies 4.2 meV per Fe below parallel spins. The list leaves out further states, from +225 up."]}}